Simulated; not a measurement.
{"formula": "C16H26NiO2S4", "space_group": "P-1", "property": "refractive index and optical absorption", "method": {"name": "r²SCAN+rVV10 by independent particles, moved to HSE06's gap, without excitons, local fields, phonons or spin–orbit coupling", "program": "dft"}, "notes": ["The onsets rest on HSE06's gap, which is too narrow in such crystals, and leave out excitons, which lower a real edge and so take back much of that error, or reverse it. In our two tests, that gap lay 0.3 and 0.4 eV above the measured edge of absorption.", "Coordinates of k are in the reciprocal axes of the conventional cell."], "caution": "Some of these results are doubtful; see the notes after them.", "values": {"refractive_index_at_long_wavelengths": 1.76, "electronic_permittivity": 3.09, "refractive_index_at_589_nm": 1.8, "refractive_index_at_589_nm_by_polarisation": {"at 32° from c": 1.62, "at 36° from a": 1.85, "at 39° from b": 1.91}, "birefringence_at_long_wavelengths": 0.251, "birefringence_at_589_nm": 0.291, "abbe_number": 24, "onset_of_direct_absorption_at_1_per_μm_eV": 3.44, "onset_above_band_gap_eV": 0.02, "onset_of_direct_absorption_at_10_per_μm_eV": 4.1, "direct_absorption_at_589_nm_per_μm": 0, "efficiency_of_an_ideal_solar_cell_0.5_μm_thick_by_direct_absorption_percent": 1.1}, "structure": {"cell": {"a": 6.542, "b": 7.874, "c": 10.243, "alpha": 105.8, "beta": 98.06, "gamma": 108.59}, "sites": [["Ni", "1a", 0, 0, 0], ["H", "2i", 0.0617, 0.7932, 0.4411], ["H", "2i", 0.0003, 0.7457, 0.1787], ["H", "2i", 0.1351, 0.0247, 0.6758], ["H", "2i", 0.1907, 0.4737, 0.943], ["H", "2i", 0.1022, 0.3872, 0.5039], ["H", "2i", 0.2391, 0.1204, 0.4735], ["H", "2i", 0.3002, 0.5834, 0.7489], ["H", "2i", 0.3552, 0.2265, 0.9179], ["H", "2i", 0.3643, 0.8425, 0.3027], ["H", "2i", 0.4886, 0.992, 0.7709], ["H", "2i", 0.4327, 0.9349, 0.5872], ["H", "2i", 0.4424, 0.3351, 0.5903], ["H", "2i", 0.5046, 0.4028, 0.8545], ["C", "2i", -0.0149, 0.6866, 0.813], ["C", "2i", 0.1602, 0.3692, 0.84], ["C", "2i", 0.1041, 0.317, 0.5824], ["C", "2i", 0.1486, 0.4582, 0.7269], ["C", "2i", 0.297, 0.1378, 0.692], ["C", "2i", 0.279, 0.2265, 0.5774], ["C", "2i", 0.3431, 0.2878, 0.8346], ["C", "2i", 0.4732, 0.0501, 0.6862], ["O", "2i", 0.0392, 0.4751, 0.2777], ["S", "2i", 0.2232, 0.2282, 0.1923], ["S", "2i", 0.2111, 0.8363, 0.9463]], "relaxed_in": "r²SCAN+rVV10", "starting_structure": "a measured one from the Crystallography Open Database"}, "ground_state": {"method": "r²SCAN+rVV10", "program": "dft", "energy_above_hull_meV_per_atom": 108, "magnetic_order": "none"}, "notes_on_the_results": {"notes": ["The shift to HSE06's gap, of 1.65 eV, is probably set by d or f levels. It would then be false for the other transitions, and this spectrum far from the real one.", "Every transition is moved up by 1.65 eV, which makes the least direct gap 3.44 eV, as in HSE06. That is also its band gap, to within 0.02 eV.", "The transition across r²SCAN+rVV10's least direct gap, at a point near k = (0.31, 0.23, −0.5), is weak: its Kane energy 2|p|²/m is 0.02 eV, as a mean over polarisations. The first transition at that point whose mean Kane energy is 1 eV or more lies 1.70 eV higher.", "Some polarisation reaches 1 per μm at 3.44 eV, and at 3.83 eV all of them do, a spread of 0.38 eV. The first polarisation lies at 9° from a and the last at 35° from c, 75° apart. In between, the strongest absorption falls back to 0.16 per μm, at 3.58 eV.", "Up to 10 eV, the mean ε₂, smoothed by 0.1 eV, has 5 peaks, of which the lowest in energy and the most prominent are 1.3 at 4.2 eV, 3.5 at 5.2 eV, 3.0 at 5.6 eV and 1.6 at 6.9 eV.", "If this gap lies between the filled and the empty d levels of Ni, HSE06 may overstate it, since in pyrite it sets such levels over 1 eV farther apart than GW does (Zhang and Jiang, 2021, Front. Chem. 9, 747972). The onsets would then be too high, and the index too low.", "The remaining notes are on the crystal's structure and ground state.", "Its volume ends 7% smaller than in the measured structure from which it began. The calculation leaves out thermal and zero-point expansion.", "In our tests on crystals of molecules, so narrow a gap in r²SCAN+rVV10 was typically 40 to 50% narrower than HSE06's."], "on_the_method": {"known_error": "In our test on pyrite, in which so large a shift was set by d levels, this method put the edge of absorption over 1 eV too high."}}, "run_times": {"this_property": ["HSE06 single point with band energies (49 atoms, 24 k-points, bands at 5 k-points): 24 s on 32 vCPUs (AMD EPYC).", "r²SCAN+rVV10 single point with independent-particle optics (49 atoms, 48 k-points, 24-point k-mesh for the optics, 193 bands, k·p interpolation between the k-points): 37 s on 16 vCPUs (AMD EPYC).", "r²SCAN+rVV10 single point with independent-particle optics (49 atoms, 48 k-points, 1 k-point for the optics, 68 empty bands): 29 s on 16 vCPUs (AMD EPYC).", "Together these used 30 vCPU-minutes."]}}